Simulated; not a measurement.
{"property": "capture of carriers at a defect's level", "host": "α-Al₂O₃", "formula": "Al2O3", "space_group": "R-3c", "defect": "C on a site of Al next to C on a site of O", "symbol": "C_Al–C_O", "level": "(0/-1)", "series": ["Capture at the levels of C_Al–C_O in α-Al₂O₃", "Capture at the (0/-1) level of C_Al in α-Al₂O₃, alone and with a neighbouring defect", "Capture at the (0/-1) level of C_O in α-Al₂O₃, alone and with a neighbouring defect"], "method": "Every value is calculated by DFT, and not measured, in our plane-wave PAW DFT code. Each is under its method's name: the screened hybrid HSE06; DD-r²SCAN, which is r²SCAN with a share of 1/ε∞ = 0.322 of unscreened exact exchange; the middle-range hybrid HISS; or plain r²SCAN, whose gap is too narrow. The cell has 190 sites, on r²SCAN's lattice, with one mean-value k-point and smooth cutoffs centred on 510 eV (HSE06 and HISS) and 540 eV (DD-r²SCAN and r²SCAN). Each charge's start came from a search of many sites, shapes and spins in r²SCAN and HSE06, on an earlier build. HSE06 relaxed those starts. To find two states that a downhill path joins, one charge's structure is then given the other charge and relaxed. Each method relaxed both states at those spins, and followed each along the line through the minima, with closed shells kept unpolarised. Lower electronic states were searched for at both minima's structures, and not at the other points. The points take a looser SCF tolerance than the default, which moved a test's energy by under 0.2 meV. Where the carrier leaves its orbital on the defect, the difference of the two curves is extended as a straight line. Levels have Kumagai and Oba's correction (Phys. Rev. B 89, 195205), and count from that method's own band edges. The ions beyond the cell are added, as a second vibration that a point charge displaces, to the relaxation energies, Huang–Rhys factors, light, barriers and cross-sections. Cross-sections follow Alkauskas, Yan and Van de Walle (Phys. Rev. B 90, 075202), on each method's anharmonic curves. All take HSE06's electron–phonon coupling with the bands within 26 meV of the edge, uncorrected for the cell's charge, and a point charge's Sommerfeld factor at HSE06's harmonic mean mass. That analysis is by our own code. There is no spin–orbit coupling, dispersion term, vibrational entropy or narrowing of the gap by vibrations.", "lab_check": {"result": "This kind missed most of the marks that were set before it was compared with measurements. Only its levels passed. The figures are HSE06's, mostly for Si, Ge and GaN, and no gate oxide or silicon nitride was checked.", "levels": "Passed in HSE06 and DD-r²SCAN, and missed in the other two. 55 of 57 were found, and missed by 0.13 eV on average (10% of the gap), and by up to 0.67. DD-r²SCAN's missed by 0.13, HISS's by 0.18 and r²SCAN's by 0.28. Differences within a host missed by 0.14 eV, which is 90% of their mean size, though those over 0.2 eV had the right sign in 93% of pairs. The only three in oxides (Ga₂O₃ and ZnO) were all about 0.4 eV too shallow (34 to 71% of their depth). HSE06's gaps of GaN and AlN are 8% too narrow, and the other hybrids' 5 to 16% too wide. Oxides' gaps may be further off.", "relaxation_energies": "Missed. 20 were too large by 0.17 eV on average (53% of the measured mean), as an offset and not a factor, and the other hybrids' were larger still. In GaN about 0.07 eV of that comes from how the measured ones are defined. Changes within a host were good to 28%, and those over 0.1 eV had the right sign in 96% of pairs. Ten phonon energies were 37% too low, largely as they leave out the ions beyond the cell.", "light": "Missed. All 16 energies were too low, by 0.45 eV on average (17%; DD-r²SCAN's missed by 12% and HISS's by 11%) and by up to 1.3 in ZnO, though changes over 0.2 eV within a host all had the right sign. Ten widths in GaN were within 11% on average, but their order was unreliable.", "cross_sections": "Missed badly. 30 of 44 got a value. The 16 that release under three times their relaxation energy were off by a median factor of 10, and by up to 10⁵. The other 14 were off by a median factor of about 6,000, and by up to 10¹⁰ or more, nearly all too low, as were all 7 at attractive centres.", "barriers": "Missed. The cross-sections' own had a value for only 11, which missed by 0.02 eV on average, or as much as their size. Of the 16 classical barriers on the curves, 8 were under 0.1 eV, and the rest were 0.12 to 2.3 eV. So a high barrier or a small cross-section here doesn't show that the real capture is slow."}, "known_error": "A random sample, of 69 levels of 25 defects, was repeated in HSE06 in a cell about twice as large, at one k-point. In gaps over 2 eV the levels moved by 0.3% of the gap on average, the relaxation energies by 1.5% of their mean and the barriers by 5% of theirs. In narrower gaps those were 1.3%, 7% and 27%, the last mostly in a few cases. Cross-sections typically moved under twofold, but at worst by over 10⁵ (in Ge). By the later, fuller set of those repeats, about one in nine distances between the minima, and one in seven Huang–Rhys factors, moved by 10% or more. Searching 26 crossings in all coordinates changed their barriers by about 20% of their mean, and lowered 5 by over 0.1 eV. In a small cell, VASP's HSE06 repeated 172 sums of the two relaxation energies to 0.3% of their mean in the wider gaps, and to 0.5% in the narrower. In one more it ended in another electronic state, and was 55% higher. A barrier that rests on an extended curve is rough. Searching 61 defects again, with three times the random moves, found a lower state at 7 of their 183 stable charges (4%).", "definitions": "Q is the mass-weighted distance along the straight line from the higher charge's minimum (x = 0) to the lower's (x = 1). A charge's relaxation energy is its energy at the other's structure above its own minimum. Its phonon energy is from the cell's curvature along Q about that minimum, and its Huang–Rhys factor counts the phonons in its relaxation. A barrier on the curves is the least classical energy at which the two states meet, with the carrier at its band's edge. Tunnelling or a crossing off the line can make a real activation energy far lower, and a repulsive centre's field adds to it. Marcus's is (released − λ)²/4λ, for the mean relaxation energy λ, where the two are within twofold. A capture is inverted if it releases more than the final charge's relaxation energy. Light's energies are vertical ones, between the level and that band's edge. They're given where they lie in the gap and both charges keep the carrier on the defect, and don't show that it glows. A width is at half height, for a Gaussian. It takes one vibration along the line for all those in the cell, and so is narrower than they would give wherever soft and stiff ones both take part. A cross-section is for direct capture by many phonons alone, into one final structure, and is the coefficient over √(3kT/m), with the density-of-states mass. It leaves out capture through excited or hydrogen-like states, other vibrations, Auger capture and light, so a real one can be far larger. The carrier is taken to be in its band, though many oxides trap holes by themselves. A host's atom between the sites, with an empty site beside it, has sometimes just swung aside by about 1 Å, with its bonds whole. A small v is a vacancy.", "band_gap_eV": {"HSE06": 8.11, "DD-r²SCAN": 10.15, "HISS": 9.45, "r²SCAN": 7.15}, "level_above_valence_band_eV": {"HSE06": 3.51, "DD-r²SCAN": 4.7, "HISS": 4.22, "r²SCAN": 2.79}, "distance_between_the_minima_u½Å": {"HSE06": 1.28, "DD-r²SCAN": 1.32, "HISS": 1.32, "r²SCAN": 1.25}, "longest_move_of_an_atom_Å": {"HSE06": 0.11, "DD-r²SCAN": 0.12, "HISS": 0.12, "r²SCAN": 0.12}, "part_of_each_relaxation_energy_from_ions_beyond_the_cell_eV": 0.39, "states": [{"charge": 0, "net_spin_μB": 1, "structure_in_HSE06": "One C lies 0.37 Å from a 4-fold site of O, with 1 C at 1.35 Å, 3 Al at 2.06 to 2.23 Å and 3 O at 2.35 to 2.60 Å. One C lies 0.86 Å from a 6-fold site of Al, with 1 C at 1.35 Å and 2 O at 1.35 to 1.37 Å. Those two atoms are 1.35 Å apart.", "relaxation_energy_eV": {"HSE06": 1.4, "DD-r²SCAN": 1.5, "HISS": 1.5, "r²SCAN": 1.35}, "phonon_energy_meV": {"HSE06": 71, "DD-r²SCAN": 73, "HISS": 72, "r²SCAN": 72}, "Huang_Rhys_factor": {"HSE06": 18.0, "DD-r²SCAN": 19.0, "HISS": 19.0, "r²SCAN": 17.0}}, {"charge": -1, "net_spin_μB": 0, "structure_in_HSE06": "One C lies 0.89 Å from a 6-fold site of Al, with 1 C at 1.32 Å and 2 O at 1.41 to 1.43 Å. Those two atoms are 1.32 Å apart.", "relaxation_energy_eV": {"HSE06": 1.43, "DD-r²SCAN": 1.52, "HISS": 1.52, "r²SCAN": 1.41}, "phonon_energy_meV": {"HSE06": 74, "DD-r²SCAN": 75, "HISS": 75, "r²SCAN": 74}, "Huang_Rhys_factor": {"HSE06": 18.0, "DD-r²SCAN": 19.0, "HISS": 19.0, "r²SCAN": 17.0}}], "electron_capture": {"reaction": "C_Al–C_O(0) + e⁻ → C_Al–C_O(-1)", "centre": "neutral", "energy_released_eV": {"HSE06": 4.6, "DD-r²SCAN": 5.45, "HISS": 5.23, "r²SCAN": 4.36}, "barrier_on_the_curves_eV": {"DD-r²SCAN": "over 2.5"}, "Marcus's_barrier_eV": {"HSE06": 1.8, "DD-r²SCAN": "over 2.5", "HISS": 2.3, "r²SCAN": 1.6}, "emitted_light_eV": {"HSE06": 3.17, "DD-r²SCAN": 3.93, "HISS": 3.71, "r²SCAN": 2.95}, "its_width_at_0_K_eV": {"HSE06": 0.81, "DD-r²SCAN": 0.83, "HISS": 0.83, "r²SCAN": 0.81}, "absorbed_light_that_frees_the_carrier_eV": {"HSE06": 6.0, "DD-r²SCAN": 6.95, "HISS": 6.72, "r²SCAN": 5.72}, "doubts_on_the_cross_section": "In HSE06 the capture releases over three times its relaxation energy, where one vibration gives far too little, and other routes usually take over.", "direct_multiphonon_cross_section_at_300_K_cm²": {"HSE06": "under 1e-24", "DD-r²SCAN": "under 1e-24", "HISS": "under 1e-24", "r²SCAN": "under 1e-24"}, "in_HSE06": {"coupling_eV_per_u½Å": 0.0076, "coupling_taken_at": "C_Al–C_O(-1)", "Sommerfeld_factor_at_300_K": 1.0}}, "hole_capture": {"reaction": "C_Al–C_O(-1) + h⁺ → C_Al–C_O(0)", "centre": "attractive", "energy_released_eV": {"HSE06": 3.51, "DD-r²SCAN": 4.7, "HISS": 4.22, "r²SCAN": 2.79}, "barrier_rests_on_an_extended_curve_in": "r²SCAN", "Marcus's_barrier_eV": {"HSE06": 0.78, "DD-r²SCAN": 1.69, "HISS": 1.22, "r²SCAN": 0.36}, "emitted_light_eV": {"HSE06": 2.11, "DD-r²SCAN": 3.2, "HISS": 2.72, "r²SCAN": 1.44}, "its_width_at_0_K_eV": {"HSE06": 0.79, "DD-r²SCAN": 0.82, "HISS": 0.82, "r²SCAN": 0.77}, "absorbed_light_that_frees_the_carrier_eV": {"HSE06": 4.94, "DD-r²SCAN": 6.22, "HISS": 5.74, "r²SCAN": 4.2}, "doubts_on_the_cross_section": "An attractive centre often captures much faster through its hydrogen-like states.", "direct_multiphonon_cross_section_at_300_K_cm²": {"HSE06": 7.7e-20, "DD-r²SCAN": "under 1e-24", "HISS": 2.4e-22, "r²SCAN": 3.4e-17}, "in_HSE06": {"coupling_eV_per_u½Å": 0.023, "coupling_taken_at": "C_Al–C_O(0)", "Sommerfeld_factor_at_300_K": 15.0, "coefficient_at_300_K_cm³_per_s": 6.1e-13, "cross_section_cm²": {"150 K": 8.8e-20, "450 K": 1.5e-19}, "its_activation_energy_near_300_K_eV": 0.02}}, "agreement_between_methods": {"the_level_lies": {"in the gap's lower half": "HSE06, DD-r²SCAN, HISS and r²SCAN"}, "the_lower_barrier_on_the_curves_is": {"the hole's": "HSE06, DD-r²SCAN, HISS and r²SCAN"}, "the_electron's_capture_is": {"inverted": "HSE06, DD-r²SCAN, HISS and r²SCAN"}, "the_hole's_capture_is": {"inverted": "HSE06, DD-r²SCAN, HISS and r²SCAN"}, "range_of_λ_among_the_hybrids_as_percent_of_its_mean": 6}, "atoms_in_HSE06": {"orbital_that_takes_the_carrier": "By Löwdin's projections at x = 0.5 and one k-point, which can make like atoms differ, it has 60% on C1 (mostly p) and 5% on Al1 (mostly p), and 0% on the half of the atoms that is furthest from the defect.", "bonds_and_near_distances_that_change_most_Å_from_0_to_-1": ["Al3–C1 2.231 → 2.070", "Al1–C1 2.063 → 1.939", "O1–Al5 2.237 → 2.158", "O4–Al1 1.942 → 2.014", "O2–C2 1.365 → 1.428", "O2–Al4 2.161 → 2.101"], "columns": "atom | place at x = 0, in Å from the defect's middle | move to x = 1, in Å | moments at x = 0 and 1, in μB | Bader charges likewise", "nearest_atoms": ["C1 | -0.67 -0.03 -0.01 | -0.08 0.00 0.07 | 0.56 0.00 | -0.89 -1.21", "C2 | 0.67 0.03 0.01 | -0.11 0.00 0.03 | 0.05 0.00 | 1.13 0.74", "O1 | 1.34 1.21 0.03 | -0.04 0.03 0.05 | 0.02 0.00 | -1.43 -1.44", "O2 | 1.41 -1.12 0.07 | -0.01 -0.01 -0.02 | 0.03 0.00 | -1.44 -1.44", "Al1 | -1.79 1.45 0.91 | 0.03 0.00 -0.08 | 0.07 0.00 | 2.56 2.54", "Al2 | -1.65 -1.33 -1.40 | 0.04 0.00 0.08 | 0.03 0.00 | 2.57 2.57", "O3 | -1.02 -2.60 0.01 | -0.01 -0.09 0.00 | 0.05 0.00 | -1.71 -1.74", "O4 | -2.48 0.15 2.18 | -0.01 0.00 0.01 | 0.00 0.00 | -1.73 -1.73", "Al4 | 2.98 -1.26 -1.40 | -0.04 0.01 0.03 | 0.00 0.00 | 2.59 2.59", "Al5 | 0.58 2.82 1.39 | 0.01 -0.02 -0.01 | 0.00 0.00 | 2.58 2.58"]}, "curves_in_HSE06": {"columns": "x | Q in u½Å | the cell's energy in eV above its own minimum, of C_Al–C_O(0) | of C_Al–C_O(-1). Brackets mark a point that the curve leaves out, as one charge's electrons are changing their state there or before it, and a dash one that wasn't obtained.", "points": ["-1.63 | -2.08 | 2.597 | 6.776", "-1.19 | -1.52 | 1.398 | 4.789", "-0.78 | -0.99 | 0.598 | 3.197", "-0.37 | -0.48 | 0.139 | 1.936", "0.00 | 0.00 | 0.000 | 1.038", "0.25 | 0.32 | 0.062 | 0.588", "0.50 | 0.64 | 0.250 | 0.263", "0.75 | 0.96 | 0.564 | 0.066", "1.00 | 1.28 | 1.002 | 0.000", "1.74 | 2.23 | 3.008 | 0.604", "2.13 | 2.72 | (4.267) | 1.404", "2.53 | 3.23 | – | 2.605"]}, "host_crystal": {"primitive_cell_Å": ["-4.7596 0.0000 0.0000", "2.3798 -4.1219 0.0000", "-2.3798 1.3740 4.3321"], "supercell_matrix": [[-2, -3, -1], [0, 2, -1], [3, 0, -1]], "nearest_image_Å": 12.7, "means_over_directions_in_r²SCAN": {"optical_permittivity": 3.1, "static_permittivity": 10.1, "mean_longitudinal_optical_phonon_meV": 108}, "masses_of_one_band_and_valley_in_HSE06": {"electron": {"density_of_states": 0.38, "harmonic_mean": 0.38}, "hole": {"density_of_states": 2.1, "harmonic_mean": 0.9}}}, "run_times": ["HSE06 relaxation and search for lower electronic states in our DFT code, 3 runs (190 atoms): 19 to 24 s each on one H100.", "HSE06 in our DFT code: both charges' relaxations, the points of both curves, and the searches for lower electronic states (190 atoms): 165 s on one H100.", "HSE06 relaxation of the perfect supercell, and band edges in the primitive cell, in our DFT code (190 atoms): 22 s on one H200.", "HSE06 electron–phonon couplings with the band edges in our DFT code (190 atoms): 108 s on one H100.", "DD-r²SCAN in our DFT code: both charges' relaxations, the points of both curves, and the searches for lower electronic states (190 atoms): 205 s on one H100.", "DD-r²SCAN relaxation of the perfect supercell, and band edges in the primitive cell, in our DFT code (190 atoms): 14 s on one H200.", "HISS in our DFT code: both charges' relaxations, the points of both curves, and the searches for lower electronic states (190 atoms): 312 s on one H100.", "HISS relaxation of the perfect supercell, and band edges in the primitive cell, in our DFT code (190 atoms): 28 s on one H200.", "r²SCAN in our DFT code: both charges' relaxations, the points of both curves, and the searches for lower electronic states (190 atoms): 741 s on 32 vCPUs (AMD EPYC 9755).", "r²SCAN relaxation of the perfect supercell, and band edges in the primitive cell, in our DFT code (190 atoms): 12 s on 32 vCPUs (AMD EPYC)."]}